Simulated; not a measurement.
{"formula": "RuP2O7", "space_group": "P-1", "property": "relaxed structure and formation energy", "method": {"name": "r²SCAN", "program": "dft", "known_error": "On oxides and halides in our tests, it missed measured formation enthalpies by 0.07 eV per atom and volumes by 1% on average. Its competing phases and elements may have used any of our builds. Put on one zero, their energies agreed within 0.13 meV per atom in nine of ten, but about one magnetic run in fifty ended in another state."}, "notes": ["The hull is built from a list of measured and predicted phases of these elements, in the same method. Most of those were relaxed by a learned potential and then loosely by DFT, which in a few left the potential's cell as it was.", "In our tests the cohesive energies of 22 transition metals missed by 0.4 eV per atom on average, and a compound carries its elements' errors in proportion.", "A label such as Ru1 counts that element's sites, in the structure's order.", "The formation energy is relative to hcp Ru, black P (measured enthalpies usually start from red P or else from white P, which lies higher) and O₂ molecules.", "Our list of phases has no other structure of this formula, so none was compared.", "Its gap is called direct or indirect in the zone of the magnetic cell, which is twice as large as the crystal's primitive cell and folds its bands.", "The calculation leaves out spin–orbit coupling, which is strong on Ru, and can change or remove the moments, and with them the order and any gap.", "r²SCAN can choose the wrong magnetic order, or give one to a crystal that really has none."], "caution": "Some of these results are doubtful; see the notes after them.", "structure": {"cell": {"a": 4.809, "b": 6.881, "c": 7.978, "alpha": 91.79, "beta": 92.15, "gamma": 107.31}, "sites": [["Ru", "1a", 0, 0, 0], ["Ru", "1h", 0.5, 0.5, 0.5], ["P", "2i", 0.0387, 0.6478, 0.2692], ["P", "2i", 0.3829, 0.7457, 0.8135], ["O", "2i", 0.116, 0.3308, 0.571], ["O", "2i", 0.13, 0.8409, 0.1734], ["O", "2i", 0.1789, 0.5234, 0.8527], ["O", "2i", 0.1992, 0.8919, 0.8295], ["O", "2i", 0.3088, 0.5796, 0.3034], ["O", "2i", 0.3703, 0.2212, 0.0546], ["O", "2i", 0.4698, 0.7427, 0.6318]], "relaxed_in": "r²SCAN", "before_relaxation": {"source": "a calculated one from the Open Quantum Materials Database", "space_group": "P-1", "cell": {"a": 4.766, "b": 6.802, "c": 7.875, "alpha": 91.29, "beta": 91.3, "gamma": 108.33}, "sites": [["Ru", "1a", 0, 0, 0], ["Ru", "1h", 0.5, 0.5, 0.5], ["P", "2i", 0.0543, 0.6477, 0.2677], ["P", "2i", 0.3844, 0.7524, 0.8085], ["O", "2i", 0.0972, 0.3286, 0.567], ["O", "2i", 0.1526, 0.844, 0.1676], ["O", "2i", 0.1714, 0.5257, 0.8521], ["O", "2i", 0.2035, 0.903, 0.8176], ["O", "2i", 0.3287, 0.5793, 0.2936], ["O", "2i", 0.374, 0.2254, 0.0551], ["O", "2i", 0.4792, 0.7539, 0.6231]]}}, "values": {"formation_energy_eV_per_atom": -1.935, "energy_above_hull_meV_per_atom": 0, "cohesive_energy_eV_per_atom": 5.23, "band_gap_eV": 0.65, "gap_is_direct": false, "least_direct_gap_eV": 0.67, "density_g_per_cm3": 3.63, "volume_Å3_per_atom": 12.58, "magnetic_order": "antiferromagnetic", "kind_of_order_is_decided_in_this_method": true, "net_moment_μB_per_formula_unit": 0.0, "dimensions_of_bonding": 3, "is_polar": false, "nearest_neighbours_Å": {"P–O": 1.51, "Ru–O": 1.94}, "neighbours": {"Ru1 and Ru2": "6 O at 1.94 to 1.99 Å [RuO₆ octahedron]", "P1 and P2": "4 O at 1.51 to 1.60 Å", "O1, O2, O4, O5, O6 and O7": "1 P at 1.51 to 1.53 Å and 1 Ru at 1.94 to 1.99 Å (P–O–Ru 126 to 144°)", "O3": "2 P at 1.60 Å (130° apart)"}, "lowest_mixture_of_other_formulas": [{"formula": "RuP3O9", "space_group": "P-1", "share_of_atoms": 0.65, "formation_energy_eV_per_atom": -2.009, "structure_is_from": "the Materials Project"}, {"formula": "RuO(PO4)", "space_group": "C2/c", "share_of_atoms": 0.35, "formation_energy_eV_per_atom": -1.666, "structure_is_from": "our own calculations"}], "energy_above_that_mixture_meV_per_atom": -47}, "notes_on_the_results": {"notes": ["DFT reaches this structure both by itself and after a learned potential has taken the relaxation's first steps. No distortion of lower symmetry was looked for, except any that an order of spins or orbitals brings, so the crystal may be unstable against one.", "Through its 6 O, each Ru shares corners with 6 P. Through its 4 O, each P shares corners with 3 Ru and 1 P (P–O–P 130°).", "Without a U, the gap in r²SCAN of a compound with moments on an open d shell can be several times too narrow."]}, "run_times": {"relaxation_and_ground_state": ["The learned potential PET-MAD, first guess at the structure, which DFT may not use (20 atoms): 17 s on 4 vCPUs (Intel Xeon).", "r²SCAN single point, 23 runs: from 5 s (20 atoms, 90 k-points, spin-polarised, light settings) to 25 s (40 atoms, 40 k-points, spin-polarised, light settings) on 16 vCPUs (AMD EPYC), summing to 5.6 min.", "r²SCAN relaxation, 3 runs (spin-polarised): from 25 s (20 atoms, 48 k-points, 8 steps) to 44 s (40 atoms, 45 k-points, 7 steps) on 16 vCPUs (AMD EPYC), summing to 1.7 min.", "r²SCAN single point with band energies, 2 runs (40 atoms, 80 k-points, spin-polarised): 34 s (bands at 52 k-points) and 96 s (bands at 184 k-points) on 16 vCPUs (AMD EPYC).", "Together these used 2.5 vCPU-hours."]}}